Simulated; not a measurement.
{"formula": "MgS", "space_group": "R3m", "property": "lattice thermal conductivity", "of": {"temperature_K": 300}, "method": {"name": "the phonons' Boltzmann equation with three-phonon, four-phonon and isotope scattering, and wave-like tunnelling between branches, on forces from r²SCAN", "program": "The DFT code, phono3py 4.13 and FourPhonon 1.3, with our own scripts for the force constants", "known_error": "In our test of r²SCAN near 300 K on 44 crystals that are bonded in three dimensions, it lay typically 13% above single crystals' measured values and 50% above polycrystals', and one in ten was off by a factor of 2."}, "notes": ["The conductivity is a mean over directions, for the perfect lattice as it is at 0 K, whether or not that survives to this temperature.", "The force constants were fitted to the forces in 142 randomly displaced supercells, with Born charges found by perturbation theory with r²SCAN.", "The strongest bonds set the cubic forces' share, which says little of a loosely held atom.", "The carriers' medians are weighted by the heat that each mode carries, and that of the free path needn't be the product of the other two. These medians follow whichever modes still carry the heat, so more scattering can raise them.", "Branches are counted from the lowest at each wavevector.", "The phonons' mesh has 867 wavevectors, and a listed mode's share of the heat is that of all its equivalent wavevectors together. The modes nearest Γ also stand for the longer waves that the mesh misses, so their shares, and those of the lowest frequencies, depend on the mesh.", "Tunnelling between branches is in the conductivity, and is left out of the shares of the heat and of the medians.", "The grains' walls are taken to scatter every phonon. The values by axis within one grain include tunnelling.", "An element's sites are numbered in the order in which the structure lists them.", "Wavevectors q are in the reciprocal axes of the conventional cell.", "The remaining notes are on the crystal's structure and ground state.", "The gap in r²SCAN is typically 20 to 30% too narrow, by our tests."], "values": {"conductivity_W_per_m_K": 33, "conductivity_by_axis_W_per_m_K": {"a": 34, "b": 34, "c": 29}, "isotopically_pure_conductivity_W_per_m_K": 35, "conductivity_in_100_nm_grains_W_per_m_K": 17, "conductivity_by_axis_within_one_100_nm_grain_W_per_m_K": {"a": 18, "b": 18, "c": 15}, "frequency_below_which_heat_is_carried_in_100_nm_grains_cm-1": {"50%": 118, "90%": 215}, "percent_of_heat_by_the_lowest_three_branches_in_100_nm_grains": 25, "lattice_thermal_diffusivity_mm2_per_s": 21, "isochoric_heat_capacity_MJ_per_m3_K": 1.6, "heat_carriers": {"median_free_path_nm": 69, "median_speed_km_per_s": 3.2, "median_lifetime_ps": 19, "percent_of_heat_capacity_that_carries_half_the_heat": 4.1}, "frequency_below_which_heat_is_carried_cm-1": {"50%": 92, "90%": 177}, "percent_of_heat_by_frequency_cm-1": {"0 to 25": 4, "25 to 50": 21, "50 to 75": 16, "75 to 100": 14, "100 to 125": 16, "125 to 150": 14, "150 to 175": 5, "175 to 200": 3, "200 to 225": 2, "225 to 250": 1, "over 250": 4}, "percent_of_heat_by_branch": {"1": 12, "2": 13, "3": 14, "4": 7, "5": 13, "6": 5, "7 to 30": 36}, "modes_that_carry_the_most_heat": [{"branch": 3, "at": "q = (1/17, 0, 0)", "equivalent_wavevectors": 6, "frequency_cm-1": 38, "speed_km_per_s": 6.6, "lifetime_ps": 260, "percent_of_heat": 7.0}, {"branch": 5, "at": "q = (1/17, 0, 1)", "equivalent_wavevectors": 6, "frequency_cm-1": 55, "speed_km_per_s": 6.2, "lifetime_ps": 88, "percent_of_heat": 2.3}, {"branch": 5, "at": "q = (0, 1/17, 1)", "equivalent_wavevectors": 6, "frequency_cm-1": 55, "speed_km_per_s": 6.1, "lifetime_ps": 90, "percent_of_heat": 2.3}, {"branch": 5, "at": "q = (0, 0, 1)", "equivalent_wavevectors": 2, "frequency_cm-1": 47, "speed_km_per_s": 6.8, "lifetime_ps": 110, "percent_of_heat": 1.5}, {"branch": 1, "at": "q = (1/17, 0, 0)", "equivalent_wavevectors": 6, "frequency_cm-1": 18, "speed_km_per_s": 3.1, "lifetime_ps": 250, "percent_of_heat": 1.5}, {"branch": 2, "at": "q = (1/17, 0, 0)", "equivalent_wavevectors": 6, "frequency_cm-1": 18, "speed_km_per_s": 3.2, "lifetime_ps": 210, "percent_of_heat": 1.4}, {"branch": 2, "at": "q = (1/17, 0, 1)", "equivalent_wavevectors": 6, "frequency_cm-1": 33, "speed_km_per_s": 3.9, "lifetime_ps": 110, "percent_of_heat": 1.2}, {"branch": 2, "at": "q = (0, 1/17, 1)", "equivalent_wavevectors": 6, "frequency_cm-1": 32, "speed_km_per_s": 3.7, "lifetime_ps": 120, "percent_of_heat": 1.1}], "heat_capacity_weighted_anharmonic_linewidth_percent_of_frequency": 0.63, "cubic_forces_at_classical_thermal_displacements_percent_of_harmonic": 21, "four_phonon_percent_of_heat_carrying_phonons_scattering": 13, "tunnelling_percent_of_conductivity": 1}, "structure": {"cell": {"a": 4.022, "c": 48.572}, "sites": [["Mg", "3a", 0, 0, 0], ["Mg", "3a", 0, 0, 0.1332], ["Mg", "3a", 0, 0, 0.2663], ["Mg", "3a", 0, 0, 0.3999], ["Mg", "3a", 0, 0, 0.5331], ["S", "3a", 0, 0, 0.0505], ["S", "3a", 0, 0, 0.1837], ["S", "3a", 0, 0, 0.317], ["S", "3a", 0, 0, 0.4505], ["S", "3a", 0, 0, 0.5836]], "relaxed_in": "r²SCAN", "starting_structure": "a calculated one from the Alexandria database"}, "ground_state": {"method": "r²SCAN", "program": "dft", "energy_above_hull_meV_per_atom": 24, "magnetic_order": "none"}, "notes_on_the_results": {"notes": ["The conductivity would be 17% higher without four-phonon scattering, and 6% lower in the relaxation-time approximation.", "Our own correction for the longest sound waves, which phono3py's mesh samples poorly, gives 8% of the conductivity.", "By the fitted force constants, the lowest optical mode at Γ is 57 cm⁻¹, moving the atoms mostly perpendicular to c, with 56% of its kinetic energy on S (22% on S2 and 15% on S3) and 44% on Mg (17% on Mg5 and 13% on Mg1); and the lowest mode of the waves that double the cell, at q = (0, 0, 3/2), is 31 cm⁻¹, moving the atoms mostly perpendicular to c, with 57% of its kinetic energy on S (21% on S4 and 19% on S1) and 43% on Mg (16% on Mg2 and 15% on Mg4). Under 40 cm⁻¹ the fit can be off by tens of cm⁻¹, and can hide a weak instability. A mode can be low because its atoms are heavy, so these shares needn't show which atom is held most loosely.", "A separate calculation of its harmonic spectrum, by frozen waves, found no imaginary mode at its own wavevectors.", "The remaining notes are on the crystal's structure and ground state.", "The crystal lies 24 meV per atom above another structure of this formula, a measured one (COD 9008672) in space group Fm-3m."]}, "run_times": {"this_property": ["Drawing of randomly displaced supercells: 2 s on 4 vCPUs (AMD EPYC).", "r²SCAN single point, 44 runs: from 5 s (40 atoms, 8 k-points) to 25 s (50 atoms, 24 k-points) on 16 vCPUs, summing to 7.3 min.", "r²SCAN single point, 102 runs: from 7 s (30 atoms, 8 k-points) to 27 s (50 atoms, 4 k-points) on 4 vCPUs (AMD EPYC), summing to 28 min.", "r²SCAN DFPT permittivity and Born charges with their ground state (10 atoms, 49 k-points, further k-points of its own for the field's response): 17 s on 16 vCPUs (AMD EPYC).", "phono3py and FourPhonon, phonon Boltzmann transport with three-phonon scattering and randomly sampled four-phonon processes, after a fit of force constants to given forces (10 atoms, 867 three-phonon q-points): 3.3 min on 16 vCPUs (AMD EPYC).", "Together these used 4.8 vCPU-hours."]}}